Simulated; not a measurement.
{"formula": "Cu3Ag", "space_group": "Pmmm", "property": "optical response and colour of a metal", "method": {"name": "r²SCAN", "program": "dft", "known_error": "In our tests on 21 metals, its reflectance near 633 nm missed the measured one by 4 percentage points in the median, but by 19 to 28 in copper, TiN and AuAl₂, and in an earlier test by 38 in VN."}, "notes": ["The spectrum is that of independent particles, without local fields or spin–orbit coupling. The free electrons' damping isn't calculated, but taken as 0.1 eV. The transitions between bands are smeared by 0.1 eV, and their lifetimes, which would smooth peaks and dips, are left out.", "A reflectance is a flat surface's at normal incidence, and the colour is that of its mirror reflection in daylight. They and ε are means over polarisations. The film is free-standing and has that mean ε, and the sunlight is AM1.5G. The sphere is far smaller than the wavelength, and a value for a range is a mean over photon energy.", "r²SCAN puts the filled d bands of Cu and Ag too high, so any transitions from them begin too low, in a true metal by some tenths of an eV.", "The lowest plasmon is taken as the first energy at which ε₁ rises through zero with an ε₂ under 2, or under 5 if that zero is sharp."], "caution": "The crystal's structure or ground state is in some doubt; see the notes after the results.", "structure": {"cell": {"a": 2.727, "b": 3.41, "c": 11.148}, "sites": [["Cu", "1a", 0, 0, 0], ["Cu", "1c", 0, 0, 0.5], ["Cu", "2q", 0, 0, 0.225], ["Cu", "2t", 0.5, 0.5, 0.1138], ["Ag", "2t", 0.5, 0.5, 0.3637]], "relaxed_in": "r²SCAN", "starting_structure": "a calculated one from the Open Quantum Materials Database"}, "values": {"unscreened_plasma_energy_of_free_electrons_eV": 8.6, "least_unscreened_plasma_energy_over_polarisations_eV": 8.42, "polarisation_of_plasmon_and_onset": "none, as they are those of the mean ε", "lowest_plasmon_eV": null, "interband_onset_eV": null, "reflectance_percent": {"450 nm": 59, "550 nm": 67, "633 nm": 77, "650 nm": 80}, "permittivity_at_633_nm": {"ε1": -11, "ε2": 6.3}, "interband_ε2": {"0.5 eV": 23, "0.75 eV": 9.7, "1 eV": 3.4, "1.25 eV": 1.6, "1.5 eV": 1.0, "2 eV": 5.7, "3 eV": 5.9, "5 eV": 5.0}, "plasmonic_quality_−ε1/ε2_at_633_nm": 1.8, "colour_CIELAB": {"L*": 86, "a*": 3, "b*": 8, "C*": 9}, "sunlight_absorbed_by_an_opaque_piece_percent": 18, "daylight_through_a_10_nm_film_percent": 43, "width_of_hyperbolic_range_eV": 0.0, "absorption_of_a_small_sphere_in_water_um2_per_um3": {"400 to 700 nm": 30, "700 to 1350 nm": 0.95}, "mean_interband_ε2_from_800_to_2500_nm": 6.6}, "ground_state": {"method": "r²SCAN", "program": "dft", "energy_above_hull_meV_per_atom": 86, "magnetic_order": "none"}, "notes_on_the_results": {"notes": ["The free electrons' plasma energy is 8.60 eV (8.5 along a, 8.8 along b and 8.4 along c). The mean ε₁ first rises through zero at 8.30 eV, but with an ε₂ of 2.3 that is too damped to count as a plasmon. With such a loss a zero counts only if its width is under a fifth of its energy, and this one's width is 7.62 eV. The mean ε has no plasmon up to 23 eV.", "Up to 8 eV, the mean ε₂ of the transitions between bands has a local peak of 6.8 at 2.4 eV. It is already over 1 at 0.3 eV, the lowest energy that is looked at, so no onset is given.", "At 633 nm, depending on the polarisation, it reflects 78% along a, 74% along b and 78% along c, a contrast of 5 points by the unrounded values.", "The absorption of a small sphere of it in water has no strong, clear peak between 0.5 and 5 eV, but rises to 93 μm² per μm³ by 5 eV. The sphere's plasmon needs ε₁ near −3.5 and a small ε₂.", "The remaining notes are on the crystal's structure and ground state.", "Another structure of this formula, one from OQMD in space group P4/nmm, lies 28 meV per atom below the crystal."]}, "run_times": {"this_property": ["r²SCAN single point with independent-particle optics (8 atoms, 576 k-points, 288-point k-mesh for the optics, 114 bands, k·p interpolation between the k-points): 2.4 min on 4 vCPUs (AMD EPYC)."]}}